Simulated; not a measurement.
{"formula": "Ge4Se9", "space_group": "Pca2_1", "property": "refractive index and optical absorption", "method": {"name": "r²SCAN+rVV10 by independent particles, moved to HSE06's gap, without excitons, local fields, phonons or spin–orbit coupling", "program": "dft", "known_error": "In our tests on 54 crystals with direct gaps over 1.2 eV, it missed the refractive index measured below the gap by 3% on average, while Abbe numbers were about a quarter too high, and absorption near the edge was often only half the measured."}, "notes": ["Local fields would lower the index and the absorption most for light polarised perpendicular to its layers. In our tests on four layered semiconductors, that index less the one within the layers was 0.2 to 0.6 too high, so a large birefringence may be half the real one, and a small one many times too small or of the wrong sign.", "The onsets share the error of HSE06's gap. In our tests on 150 semiconductors to which it gave 1 to 4 eV, HSE06 missed the measured gap by 0.3 eV on average, and was up to about 1 eV too narrow in ionic ones.", "The remaining notes are on the crystal's structure and ground state.", "The gap in r²SCAN+rVV10 is typically 20 to 30% too narrow, by our tests."], "values": {"refractive_index_at_long_wavelengths": 2.54, "electronic_permittivity": 6.46, "refractive_index_at_589_nm": 2.78, "refractive_index_at_589_nm_by_polarisation": {"along a": 2.95, "along b": 2.75, "along c": 2.62}, "birefringence_at_long_wavelengths": 0.24, "birefringence_at_589_nm": 0.327, "abbe_number": null, "onset_of_direct_absorption_at_1_per_μm_eV": 2.47, "onset_above_band_gap_eV": 0.19, "onset_of_direct_absorption_at_10_per_μm_eV": 3.07, "direct_absorption_at_589_nm_per_μm": 0, "efficiency_of_an_ideal_solar_cell_0.5_μm_thick_by_direct_absorption_percent": 12.4}, "structure": {"cell": {"a": 17.842, "b": 7.03, "c": 12.094}, "sites": [["Ge", "4a", 0.0418, 0.1752, 0], ["Ge", "4a", 0.145, 0.6793, 0.498], ["Ge", "4a", 0.1691, 0.8101, 0.9217], ["Ge", "4a", 0.2261, 0.308, 0.934], ["Se", "4a", 0.0082, 0.329, 0.8312], ["Se", "4a", 0.0436, 0.8386, 0.9793], ["Se", "4a", 0.0525, 0.7569, 0.6317], ["Se", "4a", 0.1093, 0.8286, 0.3295], ["Se", "4a", 0.149, 0.2954, 0.0922], ["Se", "4a", 0.1466, 0.341, 0.4809], ["Se", "4a", 0.1774, 0.5366, 0.8083], ["Se", "4a", 0.2157, 0.0538, 0.8058], ["Se", "4a", 0.2432, 0.7878, 0.0811]], "relaxed_in": "r²SCAN+rVV10", "starting_structure": "a measured one from the Crystallography Open Database"}, "ground_state": {"method": "r²SCAN+rVV10", "program": "dft", "energy_above_hull_meV_per_atom": 6, "magnetic_order": "none"}, "notes_on_the_results": {"notes": ["Every transition is moved up by 0.59 eV, which makes the least direct gap 2.28 eV, as in HSE06. That is also its band gap.", "The transition across r²SCAN+rVV10's least direct gap, at Γ, is forbidden or nearly so: its Kane energy 2|p|²/m is under 0.01 eV. The first transition at that point whose mean Kane energy is 1 eV or more lies 0.69 eV higher.", "Some polarisation reaches 1 per μm at 2.43 eV, and at 2.72 eV all of them do, a spread of 0.29 eV. By axis, it is first reached at 2.44 eV along a, 2.43 eV along b and 2.72 eV along c.", "Up to 9 eV, the mean ε₂, smoothed, has peaks of 6.5 at 3.9 eV and 9.9 at 5.7 eV.", "The mean index rises by 0.2756 from 656 to 486 nm, for an Abbe number of 6.5, which doesn't count, since the crystal absorbs at or near those wavelengths.", "Sunlight (AM1.5G) offers 9.3 mA/cm² above the band gap of 2.28 eV, of which a film 500 nm thick on a mirror, with no reflection at its front, absorbs 6.8. With only the radiative loss of a perfect absorber with that gap, a film's efficiency would be 12.4%."]}, "run_times": {"this_property": ["HSE06 single point (52 atoms, 4 k-points): 49 s on 32 vCPUs (AMD EPYC).", "r²SCAN+rVV10 single point with independent-particle optics (52 atoms, 12 k-points, 265 empty bands): 32 min on 32 vCPUs (AMD EPYC).", "r²SCAN+rVV10 single point with independent-particle optics (52 atoms, 12 k-points, 1 k-point for the optics, 95 empty bands): 2.0 min on 16 vCPUs (AMD EPYC).", "Together these used 18 vCPU-hours."]}}